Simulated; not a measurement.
{"formula": "Na2AlF5", "space_group": "Cmcm", "property": "electric field gradients and quadrupole couplings", "method": {"name": "r²SCAN", "program": "dft", "known_error": "In our tests on 74 crystals, 83 quadrupole couplings of various elements lay typically 10% from the measured ones, and within 25% four times in five, though small ones can be far off."}, "notes": ["The gradients are for atoms at rest. Vzz is the tensor's principal value of largest size. A coupling is the size of eQVzz/h, for the isotope's tabulated quadrupole moment Q (Stone, IAEA, INDC(NDS)-0833, 2021). A site's number counts its element's sites in the structure's order.", "The remaining notes are on the crystal's structure and ground state.", "The gap of a halide in r²SCAN is typically 25 to 35% too narrow, by our tests."], "structure": {"cell": {"a": 3.708, "b": 11.28, "c": 10.328}, "sites": [["Na", "8f", 0, 0.1369, 0.0649], ["Al", "4c", 0, 0.8425, 0.25], ["F", "4c", 0, 0.3313, 0.25], ["F", "8f", 0, 0.048, 0.6276], ["F", "8f", 0, 0.2699, 0.6234]], "relaxed_in": "r²SCAN", "starting_structure": "a calculated one from the Alexandria database"}, "values": {"sites": {"Na": {"Vzz_1e21_V_per_m2": -0.67, "asymmetry": 0.41, "isotope": "23Na", "quadrupole_coupling_size_MHz": 1.69, "highest_NQR_line_MHz": 0.869}, "Al": {"Vzz_1e21_V_per_m2": 2.07, "asymmetry": 0.14, "Vzz_axis": "along a (towards a neighbouring F)", "isotope": "27Al", "quadrupole_coupling_size_MHz": 7.33, "highest_NQR_line_MHz": 2.19}, "F1": {"Vzz_1e21_V_per_m2": 11.1, "asymmetry": 0.03}, "F2": {"Vzz_1e21_V_per_m2": 6.28, "asymmetry": 0.03}, "F3": {"Vzz_1e21_V_per_m2": 6.12, "asymmetry": 0.03}}}, "ground_state": {"method": "r²SCAN", "program": "dft", "energy_above_hull_meV_per_atom": 39, "magnetic_order": "none"}, "notes_on_the_results": {"notes": ["By Löwdin's projections, Al's p orbital along the axis of Vzz holds 0.36 electrons, and the two across it 0.37 each on average. These counts move charge from anions to cations, so they compare only between sites with like neighbours, and to about 0.03 electron. In our tests an imbalance of under 0.2 electron followed the gradient poorly."]}, "run_times": {"this_property": ["r²SCAN single point with electric field gradients (16 atoms, 180 k-points): 12 s on 4 vCPUs (Intel Xeon).", "r²SCAN single point (16 atoms, 180 k-points): 17 s on 4 vCPUs (Intel Xeon).", "Together these used 1.9 vCPU-minutes."]}}